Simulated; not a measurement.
{"formula": "Ba2TiO3F", "space_group": "P4/nmm", "property": "relaxed structure and formation energy", "method": {"name": "r²SCAN+U (U = 1.4 eV on Ti)", "program": "dft", "known_error": "On oxides and halides with a U in our tests, it missed measured formation enthalpies by 0.03 eV per atom and volumes by 1% on average. Its competing phases and elements may have used any of our builds. Put on one zero, their energies agreed within 0.13 meV per atom in nine of ten, but about one magnetic run in fifty ended in another state."}, "notes": ["A learned potential took the relaxation's first steps, and DFT finished it. No distortion of lower symmetry was looked for, except any that an order of spins or orbitals brings, so the crystal may be unstable against one.", "The hull is built from a list of measured and predicted phases of these elements, in the same method. Most of those were relaxed by a learned potential and then loosely by DFT, which in a few left the potential's cell as it was.", "The energies of the metals with a U, and of O₂, F₂ and Cl₂, each have a shift that is fitted to measured formation enthalpies.", "In our tests on fluorides of Cr and Co, the method favoured the metal's higher valence by about 0.2 eV per metal atom, which bears on the energy above the hull.", "A label such as Ba1 counts that element's sites, in the structure's order.", "The formation energy is relative to bcc Ba, Ti's fitted energy, O₂'s fitted energy and F₂'s fitted energy.", "Our list of phases has no other structure of this formula, so none was compared.", "Its gap is called direct or indirect in the zone of the magnetic cell, which is twice as large as the crystal's primitive cell and folds its bands.", "In our tests on six oxides and oxyhalides of Ti or V with one d electron, the gap in r²SCAN with a U was 0.1 to 0.7 eV too narrow in three, but about 0.8 too wide in the three whose measured gaps are only 0.1 to 0.2 eV.", "r²SCAN+U can choose the wrong magnetic order, or give one to a crystal that really has none.", "A U can give moments to a compound with one d electron that really has none, as it does the metal SrVO₃, and VO₂, whose ions really pair."], "caution": "Some of these results are doubtful; see the notes after them.", "structure": {"origin_choice": 2, "cell": {"a": 4.056, "c": 13.766}, "sites": [["Ba", "2c", 0.25, 0.25, 0.1017], ["Ba", "2c", 0.25, 0.25, 0.3787], ["Ti", "2c", 0.25, 0.25, 0.7638], ["O", "2c", 0.25, 0.25, 0.9083], ["O", "4f", 0.75, 0.25, 0.2544], ["F", "2c", 0.25, 0.25, 0.5798]], "relaxed_in": "r²SCAN+U (U = 1.4 eV on Ti)", "before_relaxation": {"source": "a calculated one from the Open Quantum Materials Database", "space_group": "P4/nmm", "origin_choice": 2, "cell": {"a": 4.04, "c": 13.679}, "sites": [["Ba", "2c", 0.25, 0.25, 0.103], ["Ba", "2c", 0.25, 0.25, 0.3786], ["Ti", "2c", 0.25, 0.25, 0.7648], ["O", "2c", 0.25, 0.25, 0.9074], ["O", "4f", 0.75, 0.25, 0.2523], ["F", "2c", 0.25, 0.25, 0.5776]]}}, "values": {"formation_energy_eV_per_atom": -3.336, "energy_above_hull_meV_per_atom": 38, "band_gap_eV": 0.87, "gap_is_direct": true, "least_direct_gap_eV": 0.87, "density_g_per_cm3": 5.71, "volume_Å3_per_atom": 16.18, "magnetic_order": "antiferromagnetic", "kind_of_order_is_decided_in_this_method": false, "net_moment_μB_per_formula_unit": 0.0, "dimensions_of_bonding": 3, "is_polar": false, "nearest_neighbours_Å": {"Ti–O": 1.99, "Ti–F": 2.53, "Ba–O": 2.65}, "neighbours": {"Ba1": "9 O (1 at 2.66, 4 at 2.87 and 4 at 2.92 Å)", "Ba2": "4 O at 2.65 Å and 5 F (1 at 2.77 and 4 at 2.92 Å)", "Ti": "5 O (1 at 1.99 and 4 at 2.04 Å) and 1 F at 2.53 Å", "O1": "1 Ti at 1.99 Å and 5 Ba (1 at 2.66 and 4 at 2.87 Å)", "O2": "2 Ti at 2.04 Å (166° apart) and 4 Ba (2 at 2.65 and 2 at 2.92 Å)", "F": "1 Ti at 2.53 Å and 5 Ba (1 at 2.77 and 4 at 2.92 Å)"}, "shortest_distances_of_other_pairs_Å": {"Ba–Ti": 3.41, "Ba–Ba": 3.81}, "lowest_mixture_of_other_formulas": [{"formula": "Ba2TiO4", "space_group": "P2_1/c", "share_of_atoms": 0.75, "formation_energy_eV_per_atom": -3.299, "structure_is_from": "the Materials Project"}, {"formula": "BaF2", "space_group": "Fm-3m", "share_of_atoms": 0.214, "formation_energy_eV_per_atom": -4.197, "structure_is_from": "the Materials Project"}, {"formula": "Ti", "share_of_atoms": 0.036}], "energy_above_that_mixture_meV_per_atom": 38}, "notes_on_the_results": {"notes": ["Through its 9 O, Ba1 shares faces with 5 Ba and 4 Ti, edges with 4 Ba, and corners with 8 Ba and 1 Ti. Through its 4 O and 5 F, Ba2 shares faces with 5 Ba and 4 Ti, edges with 4 Ba, and corners with 8 Ba and 1 Ti. Through its 5 O and 1 F, Ti shares faces with 8 Ba, and corners with 2 Ba and 4 Ti (Ti–O–Ti 166°).", "The lowest calculated mixture of competing phases rests on the fitted energy of Ti, with which that metal's compounds are usually off by 0.1 eV for each of its atoms, and seldom by over 0.3. Alloys and other metal-rich compounds of Ti are left out in r²SCAN+U, and one of them might lower the mixture.", "The magnetic order is undecided, since the lowest states are too close to rank with confidence.", "The gap depends on the order: in r²SCAN+U and on the same k-points, another state, with a net moment of 1.0 μB per formula unit, has a gap that is 0.63 eV narrower.", "Occupations of the d shells' natural orbitals, out of 1 for each spin, with U = 1.4 eV on Ti: Ti, majority 0.96, 0.23, 0.20, 0.14, 0.13 and minority 0.22, 0.19, 0.13, 0.11, 0.10.", "The electrons with a U may settle in several states, and this is the lowest that a search found in this cell. The orbitals with a U have less symmetry than the starting structure, and the atoms were free to follow."]}, "run_times": {"relaxation_and_ground_state": ["The learned potential PET-MAD, first guess at the structure, which DFT may not use (14 atoms): 10 s on 4 vCPUs (Intel Xeon).", "r²SCAN+U single point (14 atoms, 50 k-points, spin-polarised): 31 s on 4 vCPUs (AMD EPYC).", "r²SCAN+U search for the lowest filling of the orbitals, 2 runs (spin-polarised, light settings): 28 s (28 atoms, 8 k-points) and 6.5 min (14 atoms, 16 k-points) on 4 vCPUs (Intel Xeon).", "r²SCAN+U single point, 14 runs: from 14 s (14 atoms, 100 k-points, light settings) to 52 s (14 atoms, 243 k-points, spin-polarised) on 4 vCPUs, summing to 7.7 min.", "r²SCAN+U single point, 5 runs (spin-polarised): from 10 s (28 atoms, 50 k-points, light settings) to 19 s (28 atoms, 64 k-points, light settings) on 16 vCPUs (AMD EPYC), summing to 74 s.", "r²SCAN+U relaxation, 4 runs (spin-polarised): from 26 s (14 atoms, 243 k-points, 7 steps) to 37 s (28 atoms, 75 k-points, 5 steps) on 16 vCPUs (AMD EPYC), summing to 2.1 min.", "r²SCAN+U single point with band energies, 2 runs (28 atoms, 100 k-points, spin-polarised): 25 s (bands at 8 k-points) and 62 s (bands at 66 k-points) on 16 vCPUs (AMD EPYC).", "Together these used 2.3 vCPU-hours."]}}